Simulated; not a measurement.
{"formula": "Rb3Mn2Br5Cl2", "space_group": "I4/mmm", "property": "band gap", "method": {"name": "HSE06, without phonons or spin–orbit coupling", "program": "dft"}, "notes": ["Whether the gap is direct is judged in the zone of the magnetic cell, which is twice as large as the crystal's primitive cell and folds its bands.", "Excitations within a partly filled d shell can absorb light far below this gap.", "The remaining notes are on the crystal's structure and ground state.", "r²SCAN+U+rVV10 can choose the wrong magnetic order, or give one to a crystal that really has none."], "caution": "The crystal's structure or ground state is in some doubt; see the notes after the results.", "structure": {"cell": {"a": 5.329, "c": 26.548}, "sites": [["Rb", "2a", 0, 0, 0], ["Rb", "4e", 0, 0, 0.1835], ["Mn", "4e", 0, 0, 0.3968], ["Br", "2b", 0, 0, 0.5], ["Br", "8g", 0, 0.5, 0.0976], ["Cl", "4e", 0, 0, 0.3041]], "relaxed_in": "r²SCAN+U+rVV10 (U = 1.7 eV on Mn)", "starting_structure": "a calculated one from the Alexandria database"}, "values": {"band_gap_eV": 4.62, "gap_type": "indirect", "least_direct_gap_eV": 4.8, "sizes_of_the_largest_moments_within_atomic_spheres_μB": {"Mn": 4.42}}, "ground_state": {"method": "r²SCAN+U+rVV10", "program": "dft", "energy_above_hull_meV_per_atom": 36, "band_gap_eV": 4.0, "magnetic_order": "antiferromagnetic"}, "notes_on_the_results": {"notes": ["The remaining notes are on the crystal's structure and ground state.", "In rougher runs, whose k-points may differ, another magnetic order lies only 1.6 meV per Mn above the one that is given, and has a gap in r²SCAN+U+rVV10 that is about 0.3 eV narrower."], "on_the_method": {"known_error": "We have no test on such salts of divalent manganese, and in our tests on ten ionic halides without moments, to which it gave 4 to 6 eV, HSE06 was 1.1 to 2.6 eV narrower than the measured band gap."}}, "run_times": {"this_property": ["HSE06 single point with band energies (24 atoms, 15 k-points, bands at 7 k-points, spin-polarised): 55 s on 32 vCPUs (Intel Xeon)."]}}